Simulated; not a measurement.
{"material": "amorphous Er₂Hf₂O₇ on GaN", "family": "amorphous insulators on GaN and silicon carbide", "design": {"channel": "GaN", "host": "Hf", "guest": "Er", "share": 0.5, "nitrogen": 0}, "what": "band alignment of amorphous Er₂Hf₂O₇ on GaN(0001)", "method": "The line-up is the mean of 10 stacks in r²SCAN, and the insulator's edges are the median of 6 vibrating cells in dielectric-dependent PBE0. All were quenched with the learned potential PET-MAD. The channel's edges are HSE06's, with spin–orbit coupling. The code is our DFT code, but for the channel's lattice and spin–orbit shift and the permittivity, which are VASP's. The interfaces are abrupt, with no interlayer. A stack has a gap if r²SCAN gives it over 0.3 eV at its one k-point. The others are averaged in, and the barriers are unsound if they are the majority. The optical permittivity is from r²SCAN in VASP.", "check_against_measurements": {"summary": "Barriers for holes were compared with 18 photoemission values from three groups, mostly of simple oxides on GaN. A change of insulator within one group's values was 0.63 eV off, against 1.03 eV for predicting no change, but among the metal oxides alone it was hardly better than predicting no change. Barriers for electrons failed the same check (1.6 eV off, no better than no change), and oxynitrides, the interface's own dipole and the other properties are unchecked.", "properties": {"barrier for holes": {"bar": "missed, with an error in a change of 0.63 eV, where 0.5 was allowed and predicting no change gives 1.03", "least_change_taken_as_resolved": "0.65 eV"}}, "failed": {"barrier for electrons": "an error in a change of 1.63 eV, against a bar of 0.50 and 1.60 for predicting no change"}}, "caveats": ["The learned potential treated Er as Y. DFT has Er with its 4f shell in the core, so the edges leave out any 4f levels.", "The hybrid's gaps of these glasses can miss those of real films by about 2 eV either way. Silica's is 9.9 eV against a measured 8.9 (Afanas'ev and Stesmans, 2000), and MgO's barriers on GaN are 2.3 eV for holes and 0.1 for electrons, against a measured 1.2 and 2.8 (Supardan and colleagues, 2019)."], "caution": "Some of these results are doubtful; see the notes after them.", "against_photoemission": "This very pair wasn't compared. In the check's HfO₂ on GaN, the barrier for holes is 0.31 eV above the median of 2 series of measurements (whose values span 1.3 eV). This design may miss by another amount.", "percent_of_stacks_with_a_gap": 100.0, "channel_gap_ev": 3.154, "values": {"electron_barrier_ev": 1.715, "hole_barrier_ev": 1.176, "insulator_gap_ev": 6.045, "density_g_cm3": 8.828, "optical_permittivity": 3.877}, "standard_errors_of_sampling": {"electron_barrier_ev": 0.123, "hole_barrier_ev": 0.087, "insulator_gap_ev": 0.122, "density_g_cm3": 0.065, "optical_permittivity": 0.009}, "definitions": "The barrier for holes is the channel's valence edge less the insulator's, and that for electrons is the insulator's conduction edge less the channel's. By our own rule, the glass's valence edge passes over one filled level for every 20 anions, which in oxides usually puts it 0.2 to 0.7 eV under the highest, and with nitrogen can put it further. Its conduction edge passes over up to as many empty levels that are spread over fewer than ten atoms.", "notes_on_the_results": {"known_limit": "Against 12 measured cases on GaN and SiC, ten of this method's conduction edges were within about 0.8 eV, as often high as low. MgO's was about 3 eV too low, and that of an oxide of Al and Ti 1.5 eV too high. So a change in the barrier for electrons between insulators was no better than predicting none. Where our DFT code holds a lanthanide's 4f shell in the core, it uses pslibrary's PAW files with an added f projector. That projector was set by agreement with VASP, so a repeat in VASP isn't wholly independent. "}, "run_times": ["r²SCAN and HSE06 on the channel's crystal in our DFT code (4 atoms): 11 s on 16 vCPUs (Intel Xeon).", "melt, quench and vibrations of the glass with PET-MAD, 6 runs (99 atoms): 1,912 to 2,862 s each on 4 vCPUs (AMD EPYC).", "r²SCAN relaxation of the glass in our DFT code, 6 runs (99 atoms): 216 to 618 s each on 16 vCPUs (AMD EPYC, Intel Xeon).", "levels of the glass in our DFT code, once with HSE06 and twice with dielectric-dependent PBE0, 6 runs (99 atoms): 342 to 665 s each on 16 vCPUs (AMD EPYC, Intel Xeon).", "melt and quench of the insulator on the channel with PET-MAD, 10 runs (276 atoms): 792 to 3,692 s each on 16 vCPUs (AMD EPYC).", "r²SCAN relaxation of the stack in our DFT code, 10 runs (366 atoms): 374 to 838 s each on 16 vCPUs (AMD EPYC, Intel Xeon)."]}